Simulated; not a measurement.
{"formula": "Mg4Sb2O9", "space_group": "P-1", "property": "band gap", "method": {"name": "HSE06, without phonons or spin–orbit coupling, but for the values that name the coupling", "program": "dft", "known_error": "In our tests on crystals other than halides to which it gave 4 to 6 eV, HSE06 missed 14 measured band gaps by 0.4 eV on average, nearly always too narrow, and 28 edges of absorption by as much, either way."}, "notes": ["HSE06's band edges were sought on its k-mesh, at points where the ground state's bands lie at or near their edges, and where its own levels pointed to a narrower gap. So a place that symmetry doesn't fix is usually taken from those bands, and is only rough.", "The change that spin–orbit coupling makes to the gap is from HSE06 made self-consistent with it.", "Coordinates of k are in the reciprocal axes of the conventional cell."], "structure": {"cell": {"a": 5.179, "b": 5.568, "c": 11.711, "alpha": 98.15, "beta": 102.75, "gamma": 90.71}, "sites": [["Mg", "2i", 0.0365, 0.3438, 0.0966], ["Mg", "2i", 0.1178, 0.8306, 0.2298], ["Mg", "2i", 0.2753, 0.0156, 0.5792], ["Mg", "2i", 0.3863, 0.6708, 0.7673], ["Sb", "2i", 0.2143, 0.5306, 0.4267], ["Sb", "2i", 0.4427, 0.1502, 0.8937], ["O", "2i", 0.0749, 0.8485, 0.4037], ["O", "2i", 0.127, 0.9188, 0.8345], ["O", "2i", 0.139, 0.6353, 0.596], ["O", "2i", 0.2089, 0.6817, 0.0672], ["O", "2i", 0.2241, 0.4059, 0.8336], ["O", "2i", 0.2813, 0.477, 0.272], ["O", "2i", 0.3778, 0.1728, 0.058], ["O", "2i", 0.4362, 0.2712, 0.4974], ["O", "2i", 0.4843, 0.9827, 0.2634]], "relaxed_in": "r²SCAN", "starting_structure": "a calculated one from the Materials Project"}, "values": {"band_gap_eV": 4.22, "gap_type": "indirect", "valence_top_at": "near k = (0.31, 0.01, −0.56)", "conduction_bottom_at": "Γ", "least_direct_gap_eV": 4.33, "least_direct_gap_at": "Γ", "band_gap_with_spin_orbit_eV": 4.23, "least_direct_gap_with_spin_orbit_eV": 4.33}, "ground_state": {"method": "r²SCAN", "program": "dft", "energy_above_hull_meV_per_atom": 15, "band_gap_eV": 3.15, "band_gap_with_spin_orbit_eV": 3.15, "magnetic_order": "none"}, "notes_on_the_results": {"notes": ["The remaining notes are on the crystal's structure and ground state.", "The crystal lies 15 meV per atom above another structure of this formula, one from Alexandria in space group P-3c1."]}, "run_times": {"this_property": ["HSE06 single point with band energies, 2 runs (30 atoms): 17 s (18 k-points, bands at 1 k-point) and 72 s (24 k-points, bands at 6 k-points) on 16 vCPUs.", "HSE06+SOC single point with band energies (30 atoms, 18 k-points, bands at 1 k-point): 84 s on 32 vCPUs (AMD EPYC).", "Together these used 69 vCPU-minutes."]}}